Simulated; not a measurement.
{"formula": "C19H19FeN", "space_group": "P2_1", "property": "relaxed structure and formation energy", "method": {"name": "r²SCAN+rVV10", "program": "dft", "known_error": "On molecular and organic crystals with hydrogen in our tests, none with a Hubbard U, it put 14 formation energies 0.1 eV per atom below their measured enthalpies, and made volumes 5% too small, on average. Its competing phases and elements may have used any of our builds. Put on one zero, their energies agreed within 0.13 meV per atom in nine of ten, but about one magnetic run in fifty ended in another state."}, "notes": ["The hull is built from a list of measured and predicted phases of these elements, in the same method. Most of those were relaxed by a learned potential and then loosely by DFT, which in a few left the potential's cell as it was.", "In our tests the cohesive energies of 22 transition metals missed by 0.4 eV per atom on average, and a compound carries its elements' errors in proportion.", "The formation energy leaves out zero-point energy, which matters with so much hydrogen.", "The cohesive energy is relative to free atoms, and not to free molecules.", "An organic compound can lie far above the hull and still keep, since its bonds change only over high barriers.", "The groups are judged by their atoms' distances, and leave out bonds to metals.", "A label such as H1 counts that element's sites, in the structure's order.", "Our list of phases has no other structure of this formula, so none was compared.", "In a crystal of molecules, the gap in r²SCAN+rVV10 was typically 35 to 45% narrower than by G₀W₀ in our tests."], "values": {"formation_energy_eV_per_atom": 0.009, "energy_above_hull_meV_per_atom": 175, "cohesive_energy_eV_per_atom": 5.01, "band_gap_eV": 2.88, "gap_is_direct": false, "least_direct_gap_eV": 2.91, "density_g_per_cm3": 1.47, "volume_Å3_per_atom": 8.98, "magnetic_order": "none", "covalent_groups_of_non_metals_per_formula_unit": {"C14H14N": 1, "C5H5": 1}, "dimensions_of_bonding": 0, "is_polar": true, "nearest_neighbours_Å": {"H–C": 1.08, "N–C": 1.27, "C–C": 1.39, "Fe–C": 2.01}, "neighbours": {"N": "2 C at 1.27 and 1.46 Å (115° apart)", "H1, H2, H3, H4, H5, H6, H7, H8, H9, H10, H11, H12, H13, H14, H15, H16, H17, H18 and H19": "1 C at 1.08 to 1.10 Å", "Fe": "10 C (2 at 2.01, 4 at 2.03 and 4 at 2.04 Å)", "C1, C7, C8, C11, C13, C15, C16, C18 and C19": "1 H at 1.08 Å, 2 C at 1.42 to 1.44 Å (C–C–C 108°) and 1 Fe at 2.01 to 2.04 Å", "C2, C4, C12, C14 and C17": "1 H at 1.08 Å and 2 C at 1.39 to 1.40 Å (C–C–C 120 to 121°)", "C3": "1 H at 1.10 Å, 1 N at 1.46 Å and 2 C at 1.51 and 1.53 Å", "C5": "1 H at 1.10 Å, 1 N at 1.27 Å and 1 C at 1.45 Å (N–C–C 125°)", "C6": "3 C (1 at 1.39, 1 at 1.40 and 1 at 1.51 Å)", "C9": "3 C (1 at 1.43, 1 at 1.44 and 1 at 1.45 Å) and 1 Fe at 2.01 Å", "C10": "3 H at 1.09 Å and 1 C at 1.53 Å"}, "lowest_mixture_of_other_formulas": [{"formula": "CH4", "space_group": "I-43m", "share_of_atoms": 0.512, "formation_energy_eV_per_atom": -0.258, "structure_is_from": "the Materials Project"}, {"formula": "C", "share_of_atoms": 0.373}, {"formula": "NH3", "space_group": "P2_13", "share_of_atoms": 0.087, "formation_energy_eV_per_atom": -0.365, "structure_is_from": "the Materials Project"}, {"formula": "Fe8N", "space_group": "I4/mmm", "share_of_atoms": 0.028, "formation_energy_eV_per_atom": -0.074, "structure_is_from": "the Materials Project"}], "energy_above_that_mixture_meV_per_atom": 175}, "structure": {"cell": {"a": 5.751, "b": 7.304, "c": 17.127, "beta": 92.87}, "sites": [["N", "2a", 0.0747, 0.0025, 0.2038], ["H", "2a", -0.0086, 0.4395, 0.543], ["H", "2a", 0.0054, 0.8094, 0.8842], ["H", "2a", 0.0915, 0.2778, 0.853], ["H", "2a", 0.129, 0.254, 0.9839], ["H", "2a", 0.1498, 0.2645, 0.3396], ["H", "2a", 0.1081, 1.0116, 0.5849], ["H", "2a", 0.1726, 0.6618, 0.2541], ["H", "2a", 0.2483, 0.5718, 0.1627], ["H", "2a", 0.2463, 0.6792, 0.4619], ["H", "2a", 0.2836, 0.4788, 0.8027], ["H", "2a", 0.2715, 0.2985, 0.6588], ["H", "2a", 0.3046, 0.9513, 0.3493], ["H", "2a", 0.3215, 0.1861, 0.4723], ["H", "2a", 0.38, 0.97, 0.8668], ["H", "2a", 0.4174, 0.7502, 0.2072], ["H", "2a", 0.387, 0.5808, 0.0162], ["H", "2a", 0.4726, 0.0298, 0.1153], ["H", "2a", 0.4378, 0.2446, 0.2377], ["H", "2a", 0.4561, 0.5022, 0.352], ["Fe", "2a", 0.3052, 0.6703, 0.6255], ["C", "2a", 0.0311, 0.7973, 0.6733], ["C", "2a", 0.034, 0.8252, 0.0091], ["C", "2a", 0.0836, 0.8379, 0.1555], ["C", "2a", 0.1104, 0.8565, 0.9345], ["C", "2a", 0.129, 0.5541, 0.7802], ["C", "2a", 0.1655, 0.8832, 0.0751], ["C", "2a", 0.1675, 0.9269, 0.6335], ["C", "2a", 0.1739, 0.4699, 0.5538], ["C", "2a", 0.18, 0.7107, 0.7319], ["C", "2a", 0.2408, 0.6967, 0.1975], ["C", "2a", 0.308, 0.5964, 0.5109], ["C", "2a", 0.3204, 0.9461, 0.925], ["C", "2a", 0.3228, 0.3943, 0.6147], ["C", "2a", 0.3729, 0.9774, 0.0648], ["C", "2a", 0.3997, 0.9219, 0.6671], ["C", "2a", 0.4095, 0.7878, 0.7275], ["C", "2a", 0.4512, 0.0077, 0.9904], ["C", "2a", 0.4518, 0.9742, 0.3901], ["C", "2a", 0.4611, 0.0991, 0.4544]], "relaxed_in": "r²SCAN+rVV10", "before_relaxation": {"source": "a measured one from the Crystallography Open Database", "space_group": "P2_1", "cell": {"a": 5.948, "b": 7.501, "c": 17.32, "beta": 92.75}, "sites": [["N", "2a", 0.0642, 0, 0.202], ["H", "2a", 0.03, 0.4402, 0.545], ["H", "2a", 0.038, 0.8262, 0.891], ["H", "2a", 0.078, 0.2892, 0.8534], ["H", "2a", 0.091, 0.2632, 0.9833], ["H", "2a", 0.11, 0.2642, 0.333], ["H", "2a", 0.13, 0.9862, 0.596], ["H", "2a", 0.175, 0.6762, 0.243], ["H", "2a", 0.228, 0.5852, 0.163], ["H", "2a", 0.259, 0.6602, 0.4733], ["H", "2a", 0.267, 0.4852, 0.805], ["H", "2a", 0.287, 0.3172, 0.656], ["H", "2a", 0.328, 0.9492, 0.355], ["H", "2a", 0.356, 0.1522, 0.468], ["H", "2a", 0.372, 0.9722, 0.878], ["H", "2a", 0.38, 0.7452, 0.203], ["H", "2a", 0.414, 0.5772, 0.0117], ["H", "2a", 0.443, 0.0162, 0.1106], ["H", "2a", 0.444, 0.2372, 0.235], ["H", "2a", 0.487, 0.4802, 0.344], ["Fe", "2a", 0.3047, 0.6641, 0.6276], ["C", "2a", 0.0395, 0.7869, 0.6778], ["C", "2a", 0.0432, 0.8274, 0.0085], ["C", "2a", 0.0784, 0.8382, 0.1534], ["C", "2a", 0.1224, 0.8615, 0.9359], ["C", "2a", 0.1331, 0.5482, 0.7829], ["C", "2a", 0.1636, 0.8842, 0.0749], ["C", "2a", 0.1699, 0.9139, 0.639], ["C", "2a", 0.1794, 0.4716, 0.5542], ["C", "2a", 0.1845, 0.7008, 0.7345], ["C", "2a", 0.2298, 0.703, 0.1965], ["C", "2a", 0.3072, 0.5958, 0.5131], ["C", "2a", 0.3227, 0.9518, 0.9284], ["C", "2a", 0.3237, 0.3949, 0.6129], ["C", "2a", 0.3618, 0.9791, 0.0667], ["C", "2a", 0.3956, 0.9092, 0.6716], ["C", "2a", 0.4061, 0.7773, 0.73], ["C", "2a", 0.4426, 0.0116, 0.9937], ["C", "2a", 0.4599, 0.9732, 0.3916], ["C", "2a", 0.4712, 0.097, 0.4537]]}}, "measured": ["Measured at 213 K: a = 5.948 Å, b = 7.501 Å, c = 17.320 Å and β = 92.75° (Hecht, Acta Crystallographica E, 2004; COD 2204435). The relaxed volume is 6.9% smaller. In the measured cell, the relaxed fractional coordinates put every atom but H within 0.13 Å of its measured place, and every H within 0.33 Å. A measured place of H is often rough, above all where it was found with X-rays, which hardly see H and put it too near the atom that it is bonded to."], "notes_on_the_results": {"notes": ["DFT reaches this structure both by itself and after a learned potential has taken the relaxation's first steps. No distortion of lower symmetry was looked for, except any that an order of spins or orbitals brings, so the crystal may be unstable against one.", "Its volume ends 7% smaller than in the measured structure from which it began. The calculation leaves out thermal and zero-point expansion.", "The strongest bonds, judged by their lengths, form separate FeC₁₉NH₁₉ groups, and the shortest contact between those is H–H at 1.97 Å. Between atoms other than H it is C–C at 3.45 Å.", "The formation energy is relative to N₂ molecules, H₂ molecules, ferromagnetic bcc Fe and graphite.", "No moments survive from a start with parallel spins.", "The band gap is indirect, from Γ to the zone-boundary point k = (0.5, 0, 0). The least direct gap lies at the zone-boundary point k = (0.5, 0, 0). Here k is in the reciprocal axes of the conventional cell."]}, "run_times": {"relaxation_and_ground_state": ["The learned potential PET-OMat, first guess at the structure, which DFT may not use (80 atoms): 30 s on 4 vCPUs (Intel Xeon).", "r²SCAN+rVV10 single point, 2 runs (80 atoms, 12 k-points, spin-polarised): 54 to 62 s each on 16 vCPUs (Intel Xeon).", "r²SCAN+rVV10 relaxation, 5 runs (80 atoms): from 20 s (12 k-points, 2 steps) to 63 s (60 k-points, 2 steps) on 16 vCPUs (Intel Xeon), summing to 3.3 min.", "r²SCAN+rVV10 single point with band energies, 3 runs (80 atoms, 12 k-points): from 17 s (bands at 11 k-points) to 72 s (bands at 39 k-points) on 16 vCPUs, summing to 2.0 min.", "Together these used 2.0 vCPU-hours."]}}